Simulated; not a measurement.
{"formula": "BaSr2As6", "space_group": "Cmmm", "property": "optical response and colour of a metal", "method": {"name": "r²SCAN+rVV10", "program": "dft", "known_error": "In our tests on 21 metals, its reflectance near 633 nm missed the measured one by 4 percentage points in the median, but by 19 to 28 in copper, TiN and AuAl₂, and in an earlier test by 38 in VN."}, "notes": ["The spectrum is that of independent particles, without local fields or spin–orbit coupling. The free electrons' damping isn't calculated, but taken as 0.1 eV. The transitions between bands are smeared by 0.1 eV, and their lifetimes, which would smooth peaks and dips, are left out.", "A reflectance is a flat surface's at normal incidence, and the colour is that of its mirror reflection in daylight. They and ε are means over polarisations. The film is free-standing and has that mean ε, and the sunlight is AM1.5G. The sphere is far smaller than the wavelength, and a value for a range is a mean over photon energy.", "The lowest plasmon is taken as the first energy at which ε₁ rises through zero with an ε₂ under 2, or under 5 if that zero is sharp. The strongest peak of energy loss can lie far higher. Over 8 eV ε₁ often grazes zero, so the plasmon can be many eV wide, and another zero could have counted. Its energy hasn't been tested against measurement."], "structure": {"cell": {"a": 8.176, "b": 13.81, "c": 4.307}, "sites": [["Ba", "2a", 0, 0, 0], ["Sr", "4i", 0, 0.3253, 0], ["As", "4h", 0.3453, 0, 0.5], ["As", "8q", 0.2024, 0.1655, 0.5]], "relaxed_in": "r²SCAN+rVV10", "starting_structure": "a calculated one from the Alexandria database"}, "values": {"unscreened_plasma_energy_of_free_electrons_eV": 4.14, "least_unscreened_plasma_energy_over_polarisations_eV": 2.92, "polarisation_of_plasmon_and_onset": "along b", "lowest_plasmon_eV": 12.58, "interband_onset_eV": null, "reflectance_percent": {"450 nm": 37, "550 nm": 36, "633 nm": 37, "650 nm": 37}, "permittivity_at_633_nm": {"ε1": -1.2, "ε2": 7.8}, "interband_ε2": {"0.5 eV": 73, "0.75 eV": 27, "1 eV": 16, "1.25 eV": 14, "1.5 eV": 9.7, "2 eV": 7.6, "3 eV": 6.9, "5 eV": 8.2}, "plasmonic_quality_−ε1/ε2_at_633_nm": 0.15, "colour_CIELAB": {"L*": 67, "a*": 1, "b*": 0, "C*": 1}, "sunlight_absorbed_by_an_opaque_piece_percent": 52, "daylight_through_a_10_nm_film_percent": 50, "width_of_hyperbolic_range_eV": 0.25, "absorption_of_a_small_sphere_in_water_um2_per_um3": {"400 to 700 nm": 14, "700 to 1350 nm": 11}, "mean_interband_ε2_from_800_to_2500_nm": 24}, "ground_state": {"method": "r²SCAN+rVV10", "program": "dft", "energy_above_hull_meV_per_atom": 117, "magnetic_order": "none"}, "notes_on_the_results": {"notes": ["The free electrons' plasma energy is 4.14 eV (2.9 along a, 5.7 along b and 3.2 along c). The plasmon is given for light polarised along b, where the crystal conducts best. With the transitions between bands, the lowest plasmon lies at 12.58 eV, where that polarisation's ε₁ rises through zero and ε₂, with the free electrons' part, is 0.22. By axis, the lowest plasmons are: none under 8 eV (a zero at 0.83 eV is too damped) along a, none under 8 eV along b and 1.37 eV along c.", "Up to 8 eV, the mean ε₂ of the transitions between bands has a local peak of 9.4 at 4.4 eV. For light polarised along b, the ε₂ of the transitions between bands is already over 1 at 0.3 eV, the lowest energy that is looked at, so no onset is given. A clear window, in which it stays under 1 just above the plasmon, is looked for only where the plasmon lies under 5 eV.", "At 633 nm, by axis, ε is 3.1 + 8.2i along a, −10 + 14i along b and 3.8 + 1.1i along c. Depending on the polarisation, it reflects 33% along a, 66% along b and 11% along c, a contrast of 55 points.", "Between 0.5 and 5 eV, a small sphere of it in water absorbs with its most prominent peak at 1.11 eV, where its cross-section for each volume is 20 μm² per μm³ and ε is −3.2 + 2.2i for the polarisation that absorbs most. By 5 eV that cross-section has risen further, to 53. The sphere's plasmon needs ε₁ near −3.5 and a small ε₂.", "From 1.53 eV to 1.78 eV the crystal is hyperbolic: ε₁ is negative for one polarisation and positive for another, and in both larger in size than ε₂. The loss matters least at 1.56 eV, where ε is 0.78 + 11i along a, −21 + 16i along b and 1.6 + 1.2i along c. Its lower end is set by the positive ε₁, and just beyond it ε is 1.2 + 1.3i along c. Its upper end is set by the negative ε₁, and just beyond it ε is −14 + 14i along b.", "The remaining notes are on the crystal's structure and ground state.", "The crystal's relaxation began in space group P2/m with 9 atoms in the primitive cell, and ended within 0.03 Å of the higher symmetry of space group Cmmm."]}, "run_times": {"this_property": ["r²SCAN+rVV10 single point with independent-particle optics (9 atoms, 240 k-points, 60-point k-mesh for the optics, 143 bands, k·p interpolation between the k-points): 50 s on 16 vCPUs (Intel Xeon)."]}}